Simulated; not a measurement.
{"title": "Selective deposition: binding and first reactions of SiMe₂Cl₂ [dichlorodimethylsilane] on bare Ru(0001)", "notation": "A star marks what is bound to the surface. Me is methyl.", "series": [{"series": "Selective deposition: SiMe₂Cl₂ [dichlorodimethylsilane] on each surface", "what_changes": "the surface"}, {"series": "Selective deposition: each inhibitor on bare Ru(0001)", "what_changes": "the inhibitor"}], "method": {"slab": "The slab was cut from the bulk crystal, with 4 atomic layers. The lowest 2 are held at the bulk's places. For this record DFT relaxed all but the 32 held atoms of the slab's 64 (Ru₆₄), in a periodic cell of 10.79 by 10.79 Å at 120° (1.01 nm²) that is 25 Å high.", "dft": "Plane-wave PAW DFT, with a cutoff of 510 eV (around which the plane waves fade out), a 3×3 mesh of k-points shifted from Γ by 0.5 and 0.5 of a step, Gaussian smearing of 0.2 eV and a dipole correction. Each gas is one molecule in a box, at the same cutoff. Structures were converged on r²SCAN+rVV10's own forces, to 0.03 eV/Å unless a doubt says otherwise, by our optimiser, in which a learned potential only chooses the next point. Each energy is then a single point with a search for lower electronic states, magnetic ones included. The values in optB88-vdW, rev-vdW-DF2 and RPBE are such single points on r²SCAN+rVV10's structures, and not those methods' own minima or saddles. RPBE has no dispersion term, so can put a state that dispersion binds, as it does a large adsorbed molecule, far too high.", "search_for_poses": "Poses of the whole molecule were proposed by the learned potential PET-MAD-S 1.6.0 and another learned potential, from 240 starts and by brief heating. DFT relaxed 7 of the lowest. The bound state is the lowest that stayed whole, of those and of the reactions' own starts, and a lower one may exist.", "search_for_reactions": "The sorts of reaction were chosen by rule, from the molecule's groups and the face's sites. Each was searched with the potential PET-MAD (PET-MAD-S 1.6, learned from r²SCAN without spin), with D3(BJ) added, from many docked starts at a few sites of each kind and from the lowest poses, by climbing from half-made bonds and by driving them. DFT followed the likeliest paths of the likeliest sorts, going by their tops and by how firmly their products are held. A product is its own path's, and a lower one may lie at another site. A saddle has a negative curvature in DFT, and was followed down on both sides. No barrier was searched for between the gas, the bound state and a path's own start. A lower path, or another reaction altogether, may exist.", "warnings": "The optimiser's points go through the program's interface for dynamics, which can warn of a trajectory's energy whenever the search jumps to an unrelated structure. A real change of electronic state at a given structure shows against its single point, and is then listed as a doubt.", "states": "All of these are r²SCAN+rVV10's, unless a key names another method. An atom's number is its place in the cell, and a bonded neighbour is any atom within about 1.3 times the sum of the covalent radii, which at a saddle can be a mere contact. Energies count from the surface before the step, with any arriving gas far away. An imaginary wavenumber is from DFT's curvature along a direction that the optimiser's model gave, so its size is a lower limit. Where a molecule has no bound empty level, its LUMO is a state of its box. A d band's centre is taken from 10 eV below the Fermi level to 5 eV above. The dipole is the whole cell's, and is positive where its positive end is on top. Lists of vibrations hold the other atoms still, and so can give a smaller imaginary one. Positions are those of the molecule and the atoms that hold it, with the vacuum along +z."}, "known_errors": ["This method's transition states missed our check against measurements: r²SCAN+rVV10 put 18 of 19, mostly of small molecules on silicon and metals, lower against the gas than experiments do, and was off by 0.38 eV on average (76% of their mean size, or 3.7 decades in a rate at 250 °C), and rev-vdW-DF2 by 0.30 eV (59%). A second check judged r²SCAN+rVV10's mean errors by pass marks that we fixed beforehand. Its measurements are mostly of small molecules, and its desorptions mostly of weakly bound ones, near 200 K. The 55 free-energy barriers to desorption from metals were 22% off, mostly too high, which passes, but is no better than guessing one value for all (rev-vdW-DF2 was 30% off, mostly too low, and misses). Without Au and Ag r²SCAN+rVV10's error is 32%, which would miss. The 31 on bare oxides and graphite were 18% off, which passes (rev-vdW-DF2 was 29% off, and misses). The 20 prefactors of desorption were 1.5 decades off, mostly too high, which only just passes, but is no better than guessing one value for all. The 16 free-energy barriers to a first reaction on metals were 26% off, mostly too low, which misses (rev-vdW-DF2 was 26% off, mostly too low, and misses). The 14 free-energy barriers to a layer's decomposition on metals were 51% off, mostly too high, which misses, and is no better than guessing one value for all (rev-vdW-DF2 was 50% off, and misses). The worst was four times too high, in a perfect layer that left its fragments no free site, and 3 more layers gave no value. The 10 chances that a precursor reacts at a collision were 4.2 decades off, too high in 8, which misses, and is no better than guessing one value for all (rev-vdW-DF2 was 4.0 decades off, too high in 8, and misses). About half of those references are our estimates from the dose that saturates a face, whereas the calculation is for its best site. The 12 chances that H₂ or CH₄ reacts at a collision with a metal were 1.6 decades off, too high in 12, which passes (rev-vdW-DF2 was 1.0 decades off, too high in 10, and passes). The 43 full layers' densities were 27% off, which misses. On metals the outcome was right for 42 of 43 molecules that react on heating, and 18 of 27 that leave whole, which misses. Another 5 of its slowest cases hadn't ended. No rate was checked for a precursor of Mo, Ru or Hf, on a native oxide, or for any precursor on a layer.", "In r²SCAN+rVV10, 39 bound states moved by 0.02 eV on average (1% of the binding), and by 0.2 eV at most. The tops of 34 fastest reactions moved by 0.11 eV (11% of the barrier): four were lower by 0.1 to 0.5 eV, and three were higher, the worst by 0.8 and 1.2 eV. Once a slower reaction's top fell by 0.5 eV, which made it the fastest. Both searches share their potentials and their rules for sites, so they can miss the same path.", "Outside the rates, energies are electronic ones, extrapolated to no smearing, with no zero-point, thermal or entropy terms and no spin–orbit coupling. They hold for this slab and coverage, and the slab's size wasn't varied for this case.", "The face is one ideal slab, without steps, defects or impurities other than any that its description names, and it carries one such molecule in each cell.", "These are calculated steps on ideal slabs, and no forecast of whether or where a film grows, even where the methods agree. A rule that we built on such steps called 22 of 50 published cases of selective deposition rightly (44%), where always saying “no selectivity” gets 25."], "binding": {"value": {"quantity": "adsorption energy, which is negative where it binds. With its sign turned it's the barrier to desorption, if none lies in the way of adsorption", "eV": {"r²SCAN+rVV10": -0.9, "optB88-vdW": -0.73, "rev-vdW-DF2": -0.67, "RPBE": 0.53}, "agreement": "The slab's 3 methods with dispersion agree on the sign, and span 0.23 eV, or 26% of r²SCAN+rVV10's value. RPBE, without dispersion, has the opposite sign to r²SCAN+rVV10."}, "relaxed_poses_above_the_lowest_in_r²SCAN+rVV10_eV": "0.00 (it reacted), 0.28 (it reacted), 1.95, 1.95, 1.95, 2.04, 2.05. These are the relaxations' own energies, before any search for a lower magnetic state.", "held_by": "2 bonds between its Cl and the face's Ru", "shortest_distances_Å": {"its Cl to the face's Ru": 2.61}, "states": {"the surface alone": {"bonded_neighbours_Å": {"Ru49": "9 Ru at 2.57 to 2.70", "Ru54": "9 Ru at 2.57 to 2.70"}, "bader_charges_e": {"Ru49": -0.06, "Ru54": -0.06}, "work_function_eV": 5.15, "d_band_centres_from_the_fermi_level_eV": {"Ru49": -1.65, "Ru54": -1.65}, "dipole_e_Å": 0.02}, "the free molecule": {"bonded_neighbours_Å": {"Cl74": "Si65 2.06", "Cl75": "Si65 2.06"}, "bader_charges_e": {"Cl74": -0.79, "Cl75": -0.79}, "homo_lumo_gap_eV": {"r²SCAN+rVV10": 7.33}}, "the bound molecule": {"bonded_neighbours_Å": {"Ru49": "9 Ru at 2.60 to 2.74, Cl75 2.62", "Ru54": "9 Ru at 2.60 to 2.74, Cl74 2.61", "Cl74": "Si65 2.09, Ru54 2.61", "Cl75": "Si65 2.09, Ru49 2.62"}, "bader_charges_e": {"Ru49": 0.02, "Ru54": 0.02, "Cl74": -0.77, "Cl75": -0.77, "sum over the atoms from the gas": 0.01}, "work_function_eV": 3.49, "dipole_e_Å": 0.93}}, "vibrations": {"method": "r²SCAN+rVV10, harmonic, with imaginary wavenumbers written as negative", "moving_atoms": "C2H6Cl2Si", "zero_point_energy_less_the_reactants_eV": -0.01, "wavenumbers_per_cm": [3124, 3110, 3105, 3057, 3025, 2950, 1445, 1440, 1415, 1404, 1277, 1273, 847, 808, 807, 745, 699, 685, 484, 434, 230, 219, 216, 171, 168, 162, 107, 91, 82, 66, 45, 38, 36]}, "positions_Å": "Ru49 1.34 0.77 12.35; Ru54 2.70 3.13 12.35; Si65 1.49 2.26 15.95; C66 -0.10 3.17 15.90; H67 -0.88 2.60 16.41; H68 0.01 4.14 16.39; H69 -0.44 3.35 14.87; C70 2.14 1.88 17.63; H71 3.09 1.34 17.57; H72 1.43 1.27 18.19; H73 2.31 2.81 18.19; Cl74 2.98 3.32 14.94; Cl75 1.31 0.44 14.94"}, "reactions": [{"sort": "scission of one of its C–H bonds", "equation": "SiMe₂Cl₂ → C₂H₅Cl₂Si* + H*, by C–H scission", "reacting_bonds": {"where_the_path's_search_began": "at a C bonded to three H and one Si, over one Ru atom", "bonds_to_break": ["C66–H67"], "pairs_that_the_search_drew_together": ["H67–Ru55", "C66–Ru55"]}, "outcome": "One saddle was found on the path. The product has a lower form, which a learned potential found and DFT relaxed, and the way to it wasn't calculated. The reaction energy is that form's.", "values": [{"quantity": "barrier, from the bound molecule to the highest saddle", "eV": {"r²SCAN+rVV10": 0.44, "optB88-vdW": 0.64, "rev-vdW-DF2": 0.51, "RPBE": 0.85}, "agreement": "The slab's 3 methods with dispersion span 0.20 eV, or 45% of r²SCAN+rVV10's value."}, {"quantity": "energy of the highest saddle, from the reactants apart", "eV": {"r²SCAN+rVV10": -0.46, "optB88-vdW": -0.09, "rev-vdW-DF2": -0.17, "RPBE": 1.38}, "agreement": "The slab's 3 methods with dispersion agree on the sign, and span 0.37 eV, or 80% of r²SCAN+rVV10's value. RPBE, without dispersion, has the opposite sign to r²SCAN+rVV10."}, {"quantity": "reaction energy with all the products on the surface, from the reactants apart", "eV": {"r²SCAN+rVV10": -1.48, "optB88-vdW": -1.05, "rev-vdW-DF2": -1.12, "RPBE": 0.49}, "agreement": "The slab's 3 methods with dispersion agree on the sign, and span 0.43 eV, or 29% of r²SCAN+rVV10's value. RPBE, without dispersion, has the opposite sign to r²SCAN+rVV10."}], "states": [{"state": "the path's start", "is": "a minimum", "energy_eV": -0.9, "lengths_Å": {"C66–H67": 1.1, "H67–Ru55": 2.6, "C66–Ru55": 3.58}, "bonded_neighbours_Å": {"Ru55": "9 Ru at 2.55 to 2.74", "C66": "H68 1.09, H69 1.09, H67 1.10, Si65 1.84", "H67": "C66 1.10"}, "bader_charges_e": {"Ru55": -0.08, "C66": -0.83, "H67": 0.05, "sum over the atoms from the gas": 0.01}, "work_function_eV": 3.49, "dipole_e_Å": 0.94, "other_bonds_since_the_reactants": "Ru50–Cl74 and Ru51–Cl75 formed"}, {"state": "the saddle", "is": "a saddle", "energy_eV": -0.46, "lengths_Å": {"C66–H67": 1.4, "H67–Ru55": 1.72, "C66–Ru55": 2.37}, "imaginary_wavenumber_per_cm": 821, "bonded_neighbours_Å": {"Ru55": "H67 1.72, C66 2.37, 9 Ru at 2.65 to 2.74", "C66": "H69 1.10, H68 1.10, H67 1.40, Si65 1.83, Ru55 2.37", "H67": "C66 1.40, Ru55 1.72"}, "bader_charges_e": {"Ru55": 0.04, "C66": -1.0, "H67": 0.0, "sum over the atoms from the gas": -0.18}, "work_function_eV": 3.7, "dipole_e_Å": 0.81, "other_bonds_since_the_reactants": "Ru50–Cl74 and Ru51–Cl75 formed"}, {"state": "the path's end", "is": "a minimum", "energy_eV": -1.04, "lengths_Å": {"C66–H67": 2.26, "H67–Ru55": 1.91, "C66–Ru55": 2.2}, "bonded_neighbours_Å": {"Ru55": "H67 1.91, C66 2.20, 9 Ru at 2.66 to 2.79", "C66": "H69 1.10, H68 1.10, Si65 1.80, Ru55 2.20", "H67": "Ru59 1.80, Ru60 1.80, Ru55 1.91"}, "bader_charges_e": {"Ru55": 0.18, "C66": -1.09, "H67": -0.24, "sum over the atoms from the gas": -0.55}, "work_function_eV": 3.89, "dipole_e_Å": 0.71, "other_bonds_since_the_reactants": "Ru50–Cl74, Ru51–Cl75, Ru59–H67 and Ru60–H67 formed"}, {"state": "the settled product", "bonded_neighbours_Å": {"Ru55": "C66 2.17, 9 Ru at 2.57 to 2.76", "C66": "H68 1.10, H69 1.10, Si65 1.81, Ru55 2.17", "H67": "Ru64 1.89, Ru63 1.90, Ru52 1.91"}, "bader_charges_e": {"Ru55": 0.11, "C66": -1.1, "H67": -0.3}, "work_function_eV": 3.89, "dipole_e_Å": 0.7}], "vibrations_at_its_top": {"method": "r²SCAN+rVV10, harmonic, with imaginary wavenumbers written as negative", "moving_atoms": "C2H6Cl2RuSi", "zero_point_energy_less_the_reactants_eV": -0.15, "wavenumbers_per_cm": [3119, 3111, 3046, 3024, 2986, 1631, 1443, 1440, 1364, 1271, 1087, 1025, 811, 783, 758, 698, 658, 521, 487, 416, 260, 241, 217, 189, 185, 169, 164, 162, 158, 127, 110, 105, 62, 61, 50, -824]}, "positions_Å": {"the saddle": "Ru50 0.00 3.08 12.33; Ru51 -1.38 5.47 12.33; Ru55 1.36 5.46 12.40; Si65 0.24 4.81 15.45; C66 1.69 5.66 14.74; H67 2.42 6.06 13.61; H68 1.68 6.68 15.15; H69 2.57 5.15 15.17; C70 0.19 4.78 17.30; H71 0.19 5.80 17.69; H72 1.07 4.27 17.69; H73 -0.70 4.27 17.67; Cl74 0.11 2.82 14.87; Cl75 -1.56 5.69 14.86", "the settled product": "Ru50 0.00 3.09 12.33; Ru51 -1.36 5.47 12.33; Ru52 -2.70 7.82 12.31; Ru55 1.39 5.48 12.33; Ru63 -4.07 5.44 12.32; Ru64 5.38 7.80 12.32; Si65 0.42 4.89 15.40; C66 1.77 5.65 14.46; H67 -4.06 7.01 13.38; H68 1.83 6.71 14.77; H69 2.71 5.17 14.76; C70 0.45 4.90 17.25; H71 0.49 5.93 17.62; H72 1.35 4.38 17.61; H73 -0.43 4.41 17.67; Cl74 0.20 2.86 14.86; Cl75 -1.43 5.73 14.87"}}, {"sort": "a reaction in which its Si–Cl bond parts", "equation": "SiMe₂Cl₂ → SiC₂H₆* + Cl* + Cl*", "reacting_bonds": {"where_the_path's_search_began": "as in a pose that reacted while it was relaxed", "bonds_to_break": ["Si65–Cl74"], "pairs_that_the_search_drew_together": ["Si65–Ru54", "Cl74–Ru55"], "bonds_free_to_break_or_stay": ["Si65–Cl75"]}, "outcome": "One saddle was found on the path. The product has a lower form, which a learned potential found and DFT relaxed, and the way to it wasn't calculated. The reaction energy is that form's.", "values": [{"quantity": "barrier, from the bound molecule to the highest saddle", "eV": {"r²SCAN+rVV10": 0.49, "optB88-vdW": 0.51, "rev-vdW-DF2": 0.46, "RPBE": 0.67}, "agreement": "The slab's 3 methods with dispersion span 0.05 eV, or 10% of r²SCAN+rVV10's value."}, {"quantity": "energy of the highest saddle, from the reactants apart", "eV": {"r²SCAN+rVV10": -0.42, "optB88-vdW": -0.21, "rev-vdW-DF2": -0.22, "RPBE": 1.2}, "agreement": "The slab's 3 methods with dispersion agree on the sign, and span 0.21 eV, or 50% of r²SCAN+rVV10's value. RPBE, without dispersion, has the opposite sign to r²SCAN+rVV10."}, {"quantity": "reaction energy with all the products on the surface, from the reactants apart", "eV": {"r²SCAN+rVV10": -3.36, "optB88-vdW": -2.75, "rev-vdW-DF2": -2.92, "RPBE": -1.15}, "agreement": "The slab's 3 methods with dispersion agree on the sign, and span 0.61 eV, or 18% of r²SCAN+rVV10's value. RPBE, without dispersion, has the same sign as r²SCAN+rVV10."}], "notes": ["Where two minima follow each other on the path, the saddle between them wasn't located. They can differ in conformation or in bonding."], "states": [{"state": "the saddle", "is": "a saddle", "energy_eV": -0.42, "lengths_Å": {"Si65–Cl74": 2.19, "Si65–Ru54": 3.13, "Cl74–Ru55": 3.03, "Si65–Cl75": 2.14}, "imaginary_wavenumber_per_cm": 174, "bonded_neighbours_Å": {"Ru54": "Cl74 2.50, 9 Ru at 2.63 to 2.76", "Ru55": "9 Ru at 2.53 to 2.78", "Si65": "C70 1.85, C66 1.86, Cl75 2.14, Cl74 2.19", "Cl74": "Si65 2.19, Ru54 2.50", "Cl75": "Si65 2.14, Ru49 2.49"}, "bader_charges_e": {"Ru54": -0.04, "Ru55": -0.03, "Si65": 2.75, "Cl74": -0.74, "Cl75": -0.74, "sum over the atoms from the gas": -0.09}, "work_function_eV": 3.82, "dipole_e_Å": 0.75, "other_bonds_since_the_reactants": "Ru49–Cl75 formed"}, {"state": "the settled product", "bonded_neighbours_Å": {"Ru54": "Si65 2.39, 9 Ru at 2.58 to 2.74", "Ru55": "Cl74 2.49, 9 Ru at 2.59 to 2.74", "Si65": "C70 1.88, C66 1.91, Ru54 2.39, Ru49 2.39, Ru50 2.73", "Cl74": "Ru60 2.47, Ru59 2.49, Ru55 2.49", "Cl75": "Ru63 2.47, Ru64 2.49, Ru52 2.49"}, "bader_charges_e": {"Ru54": -0.25, "Ru55": 0.09, "Si65": 1.8, "Cl74": -0.5, "Cl75": -0.5}, "work_function_eV": 4.52, "dipole_e_Å": 0.35}]}, {"sort": "scission of its Si–Cl bond", "equation": "SiMe₂Cl₂ → SiC₂H₆* + Cl* + Cl*, in which further bonds part too", "reacting_bonds": {"where_the_path's_search_began": "over one Ru atom", "bonds_to_break": ["Si65–Cl74"], "pairs_that_the_search_drew_together": ["Si65–Ru49", "Cl74–Ru49"]}, "outcome": "One saddle was found on the path. The product has a lower form, which a learned potential found and DFT relaxed, and the way to it wasn't calculated. The reaction energy is that form's.", "doubts": ["Some of these results are doubtful; see the notes after them."], "values": [{"quantity": "barrier, from the bound molecule to the highest saddle", "eV": {"r²SCAN+rVV10": 0.49, "optB88-vdW": 0.52, "rev-vdW-DF2": 0.47, "RPBE": 0.68}, "agreement": "The slab's 3 methods with dispersion span 0.05 eV, or 10% of r²SCAN+rVV10's value."}, {"quantity": "energy of the highest saddle, from the reactants apart", "eV": {"r²SCAN+rVV10": -0.41, "optB88-vdW": -0.2, "rev-vdW-DF2": -0.2, "RPBE": 1.21}, "agreement": "The slab's 3 methods with dispersion agree on the sign, and span 0.21 eV, or 51% of r²SCAN+rVV10's value. RPBE, without dispersion, has the opposite sign to r²SCAN+rVV10."}, {"quantity": "reaction energy with all the products on the surface, from the reactants apart", "eV": {"r²SCAN+rVV10": -3.39, "optB88-vdW": -2.76, "rev-vdW-DF2": -2.94, "RPBE": -1.15}, "agreement": "The slab's 3 methods with dispersion agree on the sign, and span 0.63 eV, or 19% of r²SCAN+rVV10's value. RPBE, without dispersion, has the same sign as r²SCAN+rVV10."}], "states": [{"state": "the saddle", "is": "a saddle", "energy_eV": -0.41, "lengths_Å": {"Si65–Cl74": 2.18, "Si65–Ru49": 3.11, "Cl74–Ru49": 2.49}, "imaginary_wavenumber_per_cm": 177, "bonded_neighbours_Å": {"Ru49": "Cl74 2.49, 9 Ru at 2.64 to 2.74", "Si65": "C70 1.85, C66 1.86, Cl75 2.15, Cl74 2.18", "Cl74": "Si65 2.18, Ru49 2.49"}, "bader_charges_e": {"Ru49": -0.04, "Si65": 2.74, "Cl74": -0.74, "sum over the atoms from the gas": -0.11}, "work_function_eV": 3.88, "dipole_e_Å": 0.71, "other_bonds_since_the_reactants": "Ru61–Cl75 formed"}, {"state": "the settled product", "bonded_neighbours_Å": {"Ru49": "Si65 2.40, 9 Ru at 2.59 to 2.75", "Si65": "C70 1.88, C66 1.92, Ru61 2.38, Ru49 2.40, Ru50 2.70", "Cl74": "Ru58 2.47, Ru53 2.49, Ru54 2.49"}, "bader_charges_e": {"Ru49": -0.25, "Si65": 1.8, "Cl74": -0.5}, "work_function_eV": 4.52, "dipole_e_Å": 0.35}], "notes_on_the_results": {"doubts": ["By the path's end, Ru57–Cl75, Ru60–Cl75, Ru61–Si65, Ru61–Cl75 and Ru64–Si65 formed, and Si65–Cl75 parted too. The energies include that."]}}], "rates": {"about": "Rates are by transition-state theory, from each named method's energies on r²SCAN+rVV10's structures, with a value for each temperature. The spread is the range of the methods' logarithms. rev-vdW-DF2 and optB88-vdW are close kin, so their agreement shows little. Gases are ideal, with their translation, rigid rotation, symmetry number and spin. Calculated vibrations are r²SCAN+rVV10's harmonic ones, of the whole molecule and of the surface's light atoms that it engages. A small imaginary one counts as real, and any under 50 cm⁻¹ is raised to that. Estimated vibrations come from a rule of ours, which turns a gas's rigid motions into soft vibrations and is fitted to calculated ones, so their prefactors are only typical ones. On 919 calculated states, most of them outside that fit, it misses the free energy's thermal part by 12% on average (about 13-fold in a rate at 280 °C), and by far more with bulky ligands, so it's shifted to match a like calculated state where there is one. Every site is taken to cover 0.2 nm², to match the calculated one, to ignore its neighbours and to trap each molecule that strikes it while it's empty. Desorption follows from that by detailed balance. “At once” marks a constant over kT/h, about 10¹³ s⁻¹, where this theory fails and no spread is given. A reaction's rate is how fast an unreacted site is converted for good, if that were its only reaction. A product can fall back until its by-product leaves, or until a further step uses it up, which is assumed to take a second. Only the time that a site spends unreacted is counted, so a rate can exceed that step's. An H atom that splits off an arriving molecule on a metal is assumed not to return. The rate includes the wait for a molecule, so it can't exceed the collisions, and methods that all reach that limit may still differ on the barrier. Tunnelling, other conformers and a weakly bound molecule's free gliding are left out, so the spread isn't the whole error. These are single steps on an ideal face, and not rates of growth.", "celsius": [150, 250, 350, 450], "gas_pressure_Pa": 10, "log10_collisions_with_a_site_per_second": [4.4, 4.3, 4.3, 4.2], "the_whole_molecule": {"vibrations": "calculated", "entropy_of_adsorption_J_per_mol_K_at_250_C_and_1_bar": -157, "desorption": {"log10_prefactor_per_second_at_250_C": 16.3, "arrhenius_activation_energy_eV_at_250_C": {"r²SCAN+rVV10": 0.81, "rev-vdW-DF2": 0.58, "optB88-vdW": 0.63}, "log10_rate_constant_per_second": {"r²SCAN+rVV10": [6.7, 8.5, 9.7, 10.6], "rev-vdW-DF2": [9.4, 10.7, 11.6, 12.2], "optB88-vdW": [8.7, 10.2, 11.2, 11.8], "spread": [2.7, 2.2, 1.9, 1.6]}}, "log10_share_of_sites_taken_if_it_did_not_react": {"r²SCAN+rVV10": [-2.3, -4.2, -5.5, -6.4], "rev-vdW-DF2": [-5.0, -6.4, -7.3, -8.0], "optB88-vdW": [-4.4, -5.9, -6.9, -7.6], "spread": [2.7, 2.2, 1.8, 1.6]}}, "reactions": [{"equation": "SiMe₂Cl₂ → C₂H₅Cl₂Si* + H*, by C–H scission", "note": "By r²SCAN+rVV10 at 250 °C its H could return within a second, so its rate holds only if that H is carried off.", "vibrations": "calculated", "over_its_transition_state_from_the_bound_molecule": {"log10_prefactor_per_second_at_250_C": 12.0, "arrhenius_activation_energy_eV_at_250_C": {"r²SCAN+rVV10": 0.31, "rev-vdW-DF2": 0.37, "optB88-vdW": 0.51}, "log10_rate_constant_per_second": {"r²SCAN+rVV10": [8.3, 9.0, 9.5, 9.9], "rev-vdW-DF2": [7.5, 8.4, 9.0, 9.4], "optB88-vdW": [6.0, 7.1, 7.9, 8.5], "spread": [2.3, 1.9, 1.6, 1.4]}}, "log10_reverse_rate_constant_per_second": {"r²SCAN+rVV10": [1.0, 3.4, 5.0, 6.2], "rev-vdW-DF2": [1.8, 4.0, 5.5, 6.6], "optB88-vdW": [1.7, 3.9, 5.5, 6.6], "spread": [0.8, 0.6, 0.5, 0.4]}, "log10_chance_that_a_colliding_molecule_reacts_before_it_leaves": {"r²SCAN+rVV10": [0.0, -0.1, -0.4, -0.8], "rev-vdW-DF2": [-1.9, -2.4, -2.6, -2.8], "optB88-vdW": [-2.8, -3.1, -3.3, -3.4], "spread": [2.8, 3.0, 2.9, 2.6]}, "log10_rate_per_site_per_second_if_it_were_the_only_reaction": {"r²SCAN+rVV10": [4.3, 4.2, 3.8, 3.4], "rev-vdW-DF2": [2.5, 2.0, 1.6, 1.4], "optB88-vdW": [1.6, 1.2, 1.0, 0.9], "spread": [2.7, 3.0, 2.8, 2.5]}}, {"equation": "SiMe₂Cl₂ → SiC₂H₆* + Cl* + Cl*", "vibrations": "calculated and estimated", "over_its_transition_state_from_the_bound_molecule": {"log10_prefactor_per_second_at_250_C": 12.3, "log10_rate_constant_per_second": {"r²SCAN+rVV10": [6.5, 7.6, 8.4, 8.9], "rev-vdW-DF2": [6.9, 7.9, 8.6, 9.1], "optB88-vdW": [6.2, 7.4, 8.1, 8.7], "spread": [0.7, 0.5, 0.5, 0.4]}}, "log10_rate_per_site_per_second_if_it_were_the_only_reaction": {"r²SCAN+rVV10": [4.0, 3.4, 2.9, 2.5], "rev-vdW-DF2": [1.8, 1.5, 1.3, 1.1], "optB88-vdW": [1.8, 1.4, 1.2, 1.1], "spread": [2.2, 2.0, 1.7, 1.4]}}, {"equation": "SiMe₂Cl₂ → SiC₂H₆* + Cl* + Cl*, in which further bonds part too", "vibrations": "calculated and estimated", "over_its_transition_state_from_the_bound_molecule": {"log10_prefactor_per_second_at_250_C": 12.3, "log10_rate_constant_per_second": {"r²SCAN+rVV10": [6.5, 7.6, 8.4, 8.9], "rev-vdW-DF2": [6.8, 7.8, 8.6, 9.1], "optB88-vdW": [6.1, 7.3, 8.1, 8.7], "spread": [0.7, 0.5, 0.5, 0.4]}}, "log10_rate_per_site_per_second_if_it_were_the_only_reaction": {"r²SCAN+rVV10": [4.0, 3.3, 2.9, 2.5], "rev-vdW-DF2": [1.7, 1.4, 1.2, 1.1], "optB88-vdW": [1.7, 1.4, 1.2, 1.1], "spread": [2.3, 1.9, 1.7, 1.4]}}]}, "run_times": ["placing of the adsorbate's starts, by geometry alone: 4 s on 4 vCPUs (AMD EPYC).", "relaxations with a learned potential, and not DFT, 2 runs (75 atoms): 1 to 20 s each on one shared H100.", "anneals by molecular dynamics, and relaxations with a learned potential, and not DFT, 4 runs (75 atoms): 21 to 48 s each on one shared H100.", "search for poses with the learned potential PET-MAD-S 1.6.0 and D3 (75 atoms): 1,112 s on 16 vCPUs (AMD EPYC).", "r²SCAN+rVV10 relaxation, with the learned potential PET-MAD choosing the steps, 11 runs (64 to 75 atoms): 82 to 2,027 s each on 16 vCPUs (AMD EPYC, Intel Xeon).", "r²SCAN+rVV10 single point, with a search for lower electronic states, 16 runs (64 to 75 atoms): 472 to 2,136 s each on 16 vCPUs (AMD EPYC, Intel Xeon).", "r²SCAN+rVV10 relaxation of a molecule in the DFT code, with the learned potential PET-MAD choosing the steps (11 atoms): 39 s on 8 vCPUs (Intel Xeon).", "r²SCAN+rVV10 single point of a molecule in the DFT code, with a search for lower electronic states (11 atoms): 45 s on 8 vCPUs (Intel Xeon).", "search for the step's paths with the learned potential PET-MAD and D3(BJ), 2 runs (75 atoms): 1,463 to 4,234 s each on 16 vCPUs (AMD EPYC).", "r²SCAN+rVV10 search for saddles and their ends in the DFT code, with the learned potential PET-MAD choosing the steps, 3 runs (75 atoms): 1,822 to 3,786 s each on 32 vCPUs (Intel Xeon).", "rev-vdW-DF2 single point, with a search for lower electronic states, 5 runs (64 to 75 atoms): 245 to 976 s each on 16 vCPUs (AMD EPYC, Intel Xeon).", "optB88-vdW single point, with a search for lower electronic states, 5 runs (64 to 75 atoms): 218 to 1,134 s each on 16 vCPUs (AMD EPYC, Intel Xeon).", "RPBE single point, with a search for lower electronic states, 5 runs (64 to 75 atoms): 245 to 868 s each on 16 vCPUs (AMD EPYC, Intel Xeon).", "rev-vdW-DF2 single point of a molecule in the DFT code, with a search for lower electronic states (11 atoms): 29 s on 8 vCPUs (Intel Xeon).", "optB88-vdW single point of a molecule in the DFT code, with a search for lower electronic states (11 atoms): 28 s on 8 vCPUs (Intel Xeon).", "RPBE single point of a molecule in the DFT code, with a search for lower electronic states (11 atoms): 15 s on 8 vCPUs (Intel Xeon).", "rev-vdW-DF2 single points on 3 structures in the DFT code, with a search for lower electronic states, 3 runs (75 atoms): 1,125 to 2,883 s each on 16 vCPUs (Intel Xeon).", "optB88-vdW single points on 3 structures in the DFT code, with a search for lower electronic states, 3 runs (75 atoms): 749 to 2,917 s each on 16 vCPUs (AMD EPYC, Intel Xeon).", "RPBE single points on 3 structures in the DFT code, with a search for lower electronic states, 3 runs (75 atoms): 672 to 1,308 s each on 16 vCPUs (AMD EPYC).", "r²SCAN+rVV10 force constants by finite differences in the DFT code, 8 runs (64 to 75 atoms): 209 to 8,976 s each on 16 vCPUs (AMD EPYC, Intel Xeon).", "r²SCAN+rVV10 force constants by finite differences in the DFT code (11 atoms): 296 s on 8 vCPUs (AMD EPYC)."]}